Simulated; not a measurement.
{"formula": "C8H4Cl2CuN2S4", "space_group": "C2/m", "property": "orbital make-up of the electronic states", "method": {"name": "r²SCAN+rVV10, with Löwdin's projections of the states", "program": "our DFT code", "known_error": "In our tests on 61 crystals, our DFT code and VASP agreed within 0.05 eV on a centre and 1 point on a share nine times in ten, but another choice of orbitals often changes a share by 10 to 60% of itself, and typically moves a centre by 0.1 eV, or by 0.3 for an early metal's d and 0.7 for a metal's p."}, "notes": ["Our DFT code projects the states on free atoms' orbitals, made orthogonal by Löwdin's method, and our own script averages over energy, so counts and shares are approximate.", "A shell's centre is the mean energy of the middle 80% of its filled states, over all its element's atoms, and its marks are the means around their 10% and 90% points. Its count includes its share of the bonds, so a formally empty shell has one too.", "Energies are from the Fermi level, and states are counted down to −12 eV. A shell may have gaps between its marks, so its centre is a mean and needn't be a level. Weight in a distant band can pull a mark far out, and the centre too.", "Densities of states are of both spins, and are converged to about 5%, except beside narrow peaks and in dips. Those at the Fermi level are averaged over about 0.1 eV, so beside a steep edge they take in its tail.", "The rest of the states lies in shells that aren't named, such as most elements' outer s, or in no orbital, as between the atoms. Most metals' empty p shells aren't projected on, so their neighbours' counts and shares take in part of that weight.", "The remaining notes are on the crystal's structure and ground state.", "Without a U, r²SCAN+rVV10 can turn an insulating salt or complex with moments into a metal.", "r²SCAN+rVV10 can give a metal moments that are too large, or that the real one lacks, and can choose the wrong order."], "caution": "Some of these results are doubtful; see the notes after them.", "structure": {"cell": {"a": 13.236, "b": 6.855, "c": 13.215, "beta": 102.32}, "sites": [["Cu", "4i", 0.0533, 0, 0.3893], ["C", "4i", 0.3744, 0, 0.0191], ["C", "4i", 0.3998, 0, 0.1245], ["C", "8j", 0.0046, 0.3965, 0.6952], ["C", "8j", 0.1125, 0.3999, 0.4593], ["C", "8j", 0.1742, 0.4026, 0.1731], ["N", "8j", 0.0512, 0.2964, 0.3831], ["H", "8j", 0.1604, 0.319, 0.5217], ["H", "8j", 0.1948, 0.3101, 0.2408], ["S", "8j", 0.0815, 0.285, 0.8021], ["S", "8j", 0.143, 0.2859, 0.0544], ["Cl", "4i", 0.1181, 0, 0.5974], ["Cl", "4i", 0.2, 0, 0.3276]], "relaxed_in": "r²SCAN+rVV10", "starting_structure": "a measured one from the Crystallography Open Database"}, "values": {"filled_shells": {"Cu 3d": {"electrons_per_atom": 9.3, "centre_eV": -3.32, "lower_mark_eV": -5.1, "upper_mark_eV": -1.9}, "C 2p": {"electrons_per_atom": 2.4, "centre_eV": -6.27, "lower_mark_eV": -9.9, "upper_mark_eV": -2.4}, "N 2p": {"electrons_per_atom": 3.1, "centre_eV": -6.35, "lower_mark_eV": -9.7, "upper_mark_eV": -3.0}, "H 1s": {"electrons_per_atom": 0.6, "centre_eV": -7.48, "lower_mark_eV": -10.3, "upper_mark_eV": -5.2}, "S 3p": {"electrons_per_atom": 3.7, "centre_eV": -4.91, "lower_mark_eV": -8.8, "upper_mark_eV": -1.8}, "Cl 3p": {"electrons_per_atom": 5.6, "centre_eV": -3.08, "lower_mark_eV": -4.9, "upper_mark_eV": -1.9}}, "states_at_the_fermi_level_per_eV_per_atom": 0.21, "mean_states_per_eV_per_atom_in_ranges_from_the_fermi_level": {"−1.5 to 0 eV": 0.094, "−0.3 to 0 eV": 0.19, "0 to 0.3 eV": 0.16, "0 to 1.5 eV": 0.095}, "shares_at_the_fermi_level_percent": {"Cu 3d": 28, "S 3p": 25, "C 2p": 21, "Cl 3p": 11, "N 2p": 10, "the rest": 5}, "states_at_the_fermi_level_per_eV_per_atom_of_its_element": {"Cu 3d": 1.22, "C 2p": 0.12, "N 2p": 0.22, "H 1s": 0.004, "S 3p": 0.27, "Cl 3p": 0.25}}, "ground_state": {"method": "r²SCAN+rVV10", "program": "our DFT code", "energy_above_hull_meV_per_atom": 301, "magnetic_order": "ferromagnetic", "kind_of_order_is_decided_in_this_method": false}, "notes_on_the_results": {"notes": ["What a shell has below the lowest energy that is counted, as in the 2s bands of N, O and F, is left out, so its count can be short. That limit may run through a band here, so the marks and centres of H 1s may depend on it.", "Within 1.5 eV of the Fermi level the density of states, per eV and atom and averaged over about 0.1 eV, is highest (0.28) at +1.20 eV. It stays above half of that from +1.02 to +1.38 eV. Unaveraged, it is under 0.002, as in a gap or a very light band, from about +0.23 to +0.88 eV.", "The remaining notes are on the crystal's structure and ground state.", "The magnetic order is undecided, since the lowest states are too close to rank with confidence.", "The ground state's Fermi level lies about 0.5 eV above a gap of about 0.6 eV, with 4 electrons between them for every 42 atoms, and about 0.2 eV below a gap of about 0.6 eV, with 2 holes between them for every 42 atoms."]}, "run_times": {"this_property": ["Our DFT code, r²SCAN+rVV10 single point with density of states (42 atoms, 108 k-points, 605-point k-mesh for the density of states, spin-polarised): 3.9 min on 16 vCPUs (AMD EPYC)."]}}